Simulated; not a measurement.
{"formula": "Rb2CdP2O7", "space_group": "P2_1/c", "property": "vacancy", "of": {"defect": "O vacancy", "site": ["O", "4e", 0.2439, 0.6646, 0.1764], "charge": 0}, "method": {"name": "r²SCAN supercell, relaxed in a fixed cell", "program": "dft", "known_error": "In 25 pure metals the vacancy's energy was 0.3 eV from the measured one on average and up to 1.1 eV off, and O's in twelve oxides 0.8 eV and up to 1.9; no alloy or metallic compound was checked, and of magnetic compounds only two oxides, whose O vacancies were 0.3 and 0.9 eV too high."}, "notes": ["It is in a supercell of 96 atoms that repeats every 10.8 Å.", "In the compound the chemical potential of O is at most its element's, and wherever it is lower, the vacancy costs less by as much.", "Only the neutral defect was calculated, though in a crystal with a gap a charged one may cost less.", "An element's sites are numbered in the order in which the structure lists them.", "The remaining notes are on the crystal's structure and ground state.", "The gap in r²SCAN is typically 20 to 30% too narrow, by our tests."], "values": {"formation_energy_with_its_atom_put_in_its_element_eV": 4.1, "the_same_with_no_atom_moved_eV": 5.55, "element_as": "O₂ molecules", "change_of_net_moment_muB": 0.0}, "structure": {"cell": {"a": 5.391, "b": 9.946, "c": 15.614, "beta": 92.59}, "sites": [["Rb", "4e", 0.2152, 0.1553, 0.0749], ["Rb", "4e", 0.2373, 0.0204, 0.389], ["Cd", "4e", 0.2397, 0.1142, 0.8126], ["P", "4e", 0.2607, 0.7249, 0.2733], ["P", "4e", 0.2549, 0.7451, 0.5873], ["O", "4e", 0.016, 0.7037, 0.7876], ["O", "4e", 0.0893, 0.6232, 0.6001], ["O", "4e", 0.162, 0.659, 0.0189], ["O", "4e", 0.2439, 0.6646, 0.1764], ["O", "4e", 0.294, 0.6017, 0.3303], ["O", "4e", 0.4798, 0.6795, 0.782], ["O", "4e", 0.4712, 0.2082, 0.9188]], "relaxed_in": "r²SCAN", "starting_structure": "a calculated one from the Materials Project"}, "ground_state": {"method": "r²SCAN", "program": "dft", "energy_above_hull_meV_per_atom": 0, "magnetic_order": "none"}, "notes_on_the_results": {"notes": ["Of the sites that DFT relaxed, the cheapest is O4.", "Relaxing moves the nearest atoms: 2 P by 0.30 Å inwards on average. The distances that shorten by 0.4 Å or more, to under 3.6 Å, are 1 P–P from 2.92 to 2.22 Å, 1 O–Rb from 3.75 to 3.16 Å, 1 O–Rb from 4.42 to 3.34 Å, 2 O–P from 3.46 to 3.02 Å, 2 O–P from 4.06 to 3.13 Å and 1 O–O from 4.92 to 3.48 Å. Further out, 2 O move by 0.8 to 1.0 Å.", "The crystal's gap in r²SCAN is 4.22 eV, and the vacancy leaves 2.0 electrons in it, about 0.5 eV above the valence band.", "A learned potential (PET-OMat) gave DFT its first guesses, and found no other low minimum by pushing the atoms around this vacancy. DFT also started from the undistorted crystal, and that gave the form that counts. Also relaxed: O5 from the undistorted crystal, 0.11 eV higher (its largest move is O's 0.67 Å, its shortest new contact is Cd–P at 2.62 Å and its highest filled level lies about 0.5 eV above the valence band); O4 from its first guess, 0.11 eV higher (its largest move is O's 1.15 Å, its shortest new contact is P–P at 2.22 Å and its highest filled level lies about 0.5 eV above the valence band); O7, 0.12 eV higher (its largest move is O's 1.05 Å, its shortest new contact is Cd–P at 2.59 Å and its highest filled level lies about 0.8 eV above the valence band); O1 from the undistorted crystal, 0.21 eV higher; O5 from its first guess, 0.24 eV higher; O6 from a pushed guess, 0.25 eV higher; O5 from a pushed guess, 0.30 eV higher; O2 from the undistorted crystal, 0.31 eV higher; O1 from its first guess, 0.37 eV higher; O2 from its first guess, 0.40 eV higher; O3 from the undistorted crystal, 0.43 eV higher; O6 from its first guess, 0.51 eV higher; and 2 more."]}, "run_times": {"this_property": ["The learned potential PET-OMat, relaxations of a supercell with a vacancy (95 atoms, 7 defect positions): 7.1 min on 16 vCPUs (AMD EPYC).", "r²SCAN relaxation in a fixed cell, 18 runs (3 k-points): from 40 s (95 atoms, 7 steps) to 88 s (95 atoms, 12 steps) on 16 vCPUs (Intel Xeon), summing to 19 min.", "r²SCAN single point, 46 runs: from 20 s (95 atoms, 3 k-points) to 1.7 min (95 atoms, 3 k-points, spin-polarised) on 16 vCPUs, summing to 41 min.", "r²SCAN single point (48 atoms, 6 k-points): 25 s on 4 vCPUs (Intel Xeon).", "Together these used 18 vCPU-hours.", "Its runs, timed or not, include those on the perfect crystal, but not any shared ones behind its element's energy."]}}